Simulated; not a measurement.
{"formula": "C15H19IN2O4S2", "space_group": "P1", "property": "band gap under pressure", "method": {"name": "r²SCAN+rVV10, from cells of slightly less and more volume with the shape and atoms relaxed, at 0 K", "program": "dft", "known_error": "In our tests of r²SCAN on nine mostly stiff crystals without moments, the gap's dE/d ln V was on average 1.0 eV from the measured one and its dE/dP 7 meV per GPa, though a soft crystal's error per GPa can be many times that."}, "notes": ["The slopes leave out spin–orbit coupling, which can change them.", "The remaining notes are on the crystal's structure and ground state.", "In a crystal of molecules, the gap in r²SCAN+rVV10 was typically 35 to 45% narrower than by G₀W₀ in our tests.", "With spin–orbit coupling a gap in r²SCAN+rVV10 is usually too narrow, so it needn't be nearer the real one than the gap without."], "caution": "Some of these results are doubtful; see the notes after them.", "values": {"gap_slope_with_pressure_meV_per_GPa": null, "gap_slope_with_log_volume_eV": null, "least_direct_gap_slope_with_log_volume_eV": null, "hydrostatic_bulk_modulus_GPa": null}, "structure": {"cell": {"a": 7.135, "b": 7.66, "c": 8.617, "alpha": 80.37, "beta": 72.63, "gamma": 86.94}, "sites": [["C", "1a", 0, 0, 0], ["C", "1a", 0.0014, 0.9627, 0.2675], ["C", "1a", 0.0273, 0.476, 1.0008], ["C", "1a", 0.0358, 0.4359, 0.2836], ["C", "1a", 0.1219, 0.4163, 0.1186], ["C", "1a", 0.1428, 0.3755, 0.4083], ["C", "1a", 0.1691, 0.9069, 0.9921], ["C", "1a", 0.426, 0.2916, 0.6747], ["C", "1a", 0.6759, 0.0934, 0.7151], ["C", "1a", 0.713, 0.1132, 0.2103], ["C", "1a", 0.7532, 0.9743, 0.8427], ["C", "1a", 0.7541, 0.5773, 0.2104], ["C", "1a", 0.842, 0.5537, 0.0478], ["C", "1a", 0.8524, 0.5187, 0.3269], ["C", "1a", 0.9253, 0.0754, 0.8594], ["H", "1a", 0.0458, 0.0744, 0.7459], ["H", "1a", 0.0541, 0.3955, 0.531], ["H", "1a", 0.0969, 0.4664, 0.8724], ["H", "1a", 0.2786, 0.4511, 0.3775], ["H", "1a", 0.2667, 0.3567, 0.0816], ["H", "1a", 0.27, 0.8654, 0.8834], ["H", "1a", 0.1829, 0.2352, 0.4115], ["H", "1a", 0.2693, 0.2953, 0.7355], ["H", "1a", 0.4535, 0.2446, 0.5576], ["H", "1a", 0.4904, 0.4214, 0.6588], ["H", "1a", 0.5979, 0.013, 0.2484], ["H", "1a", 0.6101, 0.6381, 0.2472], ["H", "1a", 0.6354, 0.9512, 0.9585], ["H", "1a", 0.7067, 0.1778, 0.3148], ["H", "1a", 0.6952, 0.2102, 0.1081], ["H", "1a", 0.7853, 0.5376, 0.4537], ["H", "1a", 0.8813, 0.2137, 0.8658], ["H", "1a", 0.9562, 0.797, 0.7116], ["H", "1a", 0.9466, 0.9761, 0.3964], ["O", "1a", 0.5059, 0.1673, 0.7844], ["O", "1a", 0.519, 0.6541, 0.9797], ["O", "1a", 0.7659, 0.1215, 0.5702], ["O", "1a", 0.7715, 0.4914, 0.7853], ["N", "1a", 0.815, 0.8058, 0.7874], ["N", "1a", 0.9051, 0.0274, 0.1601], ["S", "1a", 0.2112, 0.8604, 0.1798], ["S", "1a", 0.7213, 0.6198, 0.8959], ["I", "1a", 0.3274, 0.809, 0.5542]], "relaxed_in": "r²SCAN+rVV10", "starting_structure": "a measured one from the Crystallography Open Database"}, "ground_state": {"method": "r²SCAN+rVV10", "program": "dft", "energy_above_hull_meV_per_atom": 216, "band_gap_eV": 2.66, "band_gap_with_spin_orbit_eV": 2.42, "magnetic_order": "none"}, "notes_on_the_results": {"notes": ["Under pressure the cell has a strain that costs next to nothing, so no slope is given.", "Its elastic constants didn't settle whether the structure is mechanically stable, and these results are for it with its symmetry kept."]}, "run_times": {"this_property": ["r²SCAN+rVV10 relaxation in a fixed cell, 7 runs (43 atoms, 96 k-points): from 33 s (1 step) to 5.4 min (16 steps) on 16 vCPUs (Intel Xeon), summing to 20 min."]}}